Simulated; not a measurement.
{"formula": "Li4SnS4", "space_group": "Pnma", "property": "Seebeck coefficient against doping and temperature", "of": {"carriers": "electrons"}, "method": {"name": "Boltzmann equation at a constant relaxation time, on HSE06's bands with spin–orbit coupling, as our own script fitted them to its levels and r²SCAN's", "program": "The DFT code and BoltzTraP2 26.3.1", "known_error": "In our only tests with gaps over 1 eV in r²SCAN, on three oxides and TiCoSb, whose gaps reach 2.2 eV, it fell short of all 14 measured coefficients, typically by a third. Our checks add no k-points between the lines that a note describes, so a value can occasionally be off by several times what they show, above all where many bands cross near an edge, as in a supercell."}, "notes": ["Each mass is that of one parabolic band with as many electrons and the same conductivity or Seebeck coefficient.", "While one sign of carrier conducts, the coefficient depends on how the relaxation time changes with energy, and not on its length. The second set of values has scattering in proportion to the density of states, which in doped crystals missed measurements by more, nearly always falling short, and sometimes had the wrong sign.", "The highest power factor is sought among the dopings of 10¹⁷ to 10²¹ per cm³ that give the coefficient the carriers' own sign, and leave the Fermi level within 0.5 eV of the gap.", "Doping only moves the Fermi level in the static crystal's bands, which is crude at 10²¹ per cm³. Phonon drag and polarons are left out, and whether the crystal can be so doped or so heated isn't calculated.", "The remaining notes are on the crystal's structure and ground state.", "The gap in r²SCAN is typically 20 to 30% too narrow, by our tests."], "caution": "Some of these results are doubtful; see the notes after them.", "structure": {"cell": {"a": 14.254, "b": 7.89, "c": 6.349}, "sites": [["Li", "4a", 0, 0, 0], ["Li", "4c", 0.0911, 0.25, 0.3732], ["Li", "8d", 0.1775, 0.5041, 0.822], ["Sn", "4c", 0.4084, 0.25, 0.8578], ["S", "4c", 0.0692, 0.25, 0.7648], ["S", "4c", 0.418, 0.25, 0.2342], ["S", "8d", 0.1603, 0.0003, 0.2135]], "relaxed_in": "r²SCAN", "starting_structure": "a calculated one from the Materials Project"}, "values": {"net_doping_per_cm3": [1e+18, 1e+19, 1e+20, 1e+21], "seebeck_coefficient_microvolt_per_K": {"300 K": [-578, -385, -212, -59], "600 K": [-678, -480, -284, -93], "900 K": [-710, -512, -314, -113]}, "seebeck_coefficient_with_scattering_by_density_of_states_microvolt_per_K": {"300 K": [-436, -244, -99, -83], "600 K": [-607, -410, -233, -114], "900 K": [-688, -490, -299, -131]}, "seebeck_coefficient_by_axis_microvolt_per_K": {"a": {"300 K": [-530, -336, -158, 26], "600 K": [-606, -408, -210, 3], "900 K": [-633, -434, -235, -16]}, "b": {"300 K": [-598, -403, -228, -67], "600 K": [-691, -493, -296, -99], "900 K": [-720, -521, -323, -119]}, "c": {"300 K": [-518, -325, -157, 15], "600 K": [-608, -410, -215, -14], "900 K": [-641, -443, -244, -40]}}, "conductivity_over_relaxation_time_1e18_per_ohm_m_s": {"300 K": [0.033, 0.32, 3.0, 23], "600 K": [0.026, 0.26, 2.5, 22], "900 K": [0.023, 0.23, 2.3, 20]}, "conductivity_over_relaxation_time_by_axis_1e18_per_ohm_m_s": {"a": {"300 K": [0.016, 0.15, 1.2, 3.4], "600 K": [0.0075, 0.075, 0.67, 2.6], "900 K": [0.0047, 0.047, 0.44, 2.0]}, "b": {"300 K": [0.073, 0.72, 7.0, 63], "600 K": [0.066, 0.65, 6.5, 60], "900 K": [0.062, 0.62, 6.1, 57]}, "c": {"300 K": [0.01, 0.1, 0.77, 2.4], "600 K": [0.0049, 0.048, 0.43, 1.9], "900 K": [0.0032, 0.031, 0.29, 1.5]}}, "fermi_level_above_the_conduction_band_bottom_eV": {"300 K": [-0.09, -0.03, 0.04, 0.16], "600 K": [-0.27, -0.15, -0.02, 0.15], "900 K": [-0.46, -0.28, -0.09, 0.14]}, "conductivity_mass_in_electron_masses": {"300 K": [0.86, 0.87, 0.94, 1.2], "600 K": [1.1, 1.1, 1.1, 1.3], "900 K": [1.2, 1.2, 1.2, 1.4]}, "seebeck_mass_in_electron_masses": {"300 K": [1.9, 2.0, 2.3, 2.0], "600 K": [2.1, 2.1, 2.1, 1.6], "900 K": [1.8, 1.8, 1.8, 1.4]}, "highest_power_factor_over_relaxation_time_1e10_W_per_m_K2_s": {"300 K": 16, "600 K": 27, "900 K": 33}, "doping_at_that_power_factor_per_cm3": {"300 K": 3e+20, "600 K": 4e+20, "900 K": 4e+20}, "seebeck_coefficient_at_that_power_factor_microvolt_per_K": {"300 K": -146, "600 K": -176, "900 K": -185}, "gap_of_these_bands_eV": 3.46}, "ground_state": {"method": "r²SCAN", "program": "dft", "energy_above_hull_meV_per_atom": 0, "magnetic_order": "none"}, "notes_on_the_results": {"notes": ["The bands are r²SCAN's, corrected by a fit to HSE06's own levels at 35 k-points. Near the edges the fit misses a point that is left out of it by about 4 meV, on average.", "The bands have a gap of 3.46 eV, against a gap of 2.86 eV in r²SCAN with spin–orbit coupling.", "The sums count the calculated bands' states within 1.2 eV of the band edges, with BoltzTraP2's limit on the Fermi function's argument (fd._FD_XMAX) set to 60. For the second set, our script finds the mean squared velocity at each energy in bins of 0.005 meV, on up to eight randomly shifted k-meshes.", "BoltzTraP2 interpolated the bands from 612 k-points that symmetry leaves distinct, and misses further points near the edges by about 1 meV. The crystal's lattice planes lie up to 14.3 Å apart, so each k-point near a band edge was put on a line of 16 across the zone, at right angles to those planes. As a check, the sums were repeated with lines of half as many, and with a Fourier series that is smoother from one line to the next, each time with other random shifts. That changes the given tables of Seebeck coefficients and conductivities by 2% or less, with a coefficient's size taken as at least 86 μV/K and at most 500.", "The values without an axis are for grains of all orientations side by side. It can conduct under 5% as well along a and along c as it does at best, so the coefficient there is of little use.", "The remaining notes are on the crystal's structure and ground state.", "Learned potentials relaxed some other structures of this formula and put them higher, and DFT didn't calculate them, so one may still be lower."]}, "run_times": {"this_property": ["r²SCAN+SOC single point with band energies, 7 runs (36 atoms, 18 k-points): from 27 s (bands at 5 k-points) to 1.9 min (bands at 43 k-points) on 16 vCPUs (Intel Xeon), summing to 8.0 min.", "Gaussian-process model of a hybrid's correction to the bands, 3 runs: 1 to 2 s each on 4 vCPUs (AMD EPYC), summing to 5 s.", "HSE06+SOC single point with band energies, 5 runs (36 atoms, 8 k-points, bands at 6 k-points, light settings): 3.1 to 5.7 min each on 32 vCPUs (Intel Xeon), summing to 22 min.", "r²SCAN+SOC single point with band energies, 6 runs (36 atoms, 18 k-points): from 93 s to 7.7 min (both of those: bands at 71 k-points) on 16 vCPUs (Intel Xeon), summing to 30 min.", "BoltzTraP2, band interpolation and Boltzmann transport, 3 runs (36 atoms, 24 bands): from 12 s (321 irreducible k-points) to 19 s (612 irreducible k-points) on 4 vCPUs (Intel Xeon), summing to 50 s.", "Together these used 22 vCPU-hours."]}}